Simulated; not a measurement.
{"formula": "Ag2Zn3F8", "space_group": "C2/m", "property": "point defect", "of": {"defect": "S on F's site", "site": ["F", "4i", 0.0974, 0, 0.6749]}, "method": {"name": "DD-RSH-CAM supercell at one k-point, with the atoms held where r²SCAN left them after a search in PBEsol, and corrected for its size", "program": "VASP 6.6.1, with our DFT code for the band gap and the permittivities, and pydefect 0.10.1 for the correction", "known_error": "Four deep acceptors' levels were 0.4 to 1.2 eV deeper than measured."}, "notes": ["Only the nearest neighbours are listed, so longer bonds may be left out.", "In our tests on seven alkali halides, DD-RSH-CAM's gap was within 0.45 eV of the measured one in five, and 0.8 and 1.3 eV too wide in the two fluorides. So this gap may be too wide, and levels may lie nearer one edge or both than is given.", "The remaining notes are on the crystal's structure and ground state.", "r²SCAN puts Cu's and Ag's filled d levels too high, so such a compound's gap is typically 1 to 2 eV too narrow, and can close."], "caution": "Some of these results are doubtful; see the notes after them.", "structure": {"cell": {"a": 10.942, "b": 6.244, "c": 5.277, "beta": 92.03}, "sites": [["Ag", "4i", 0.2786, 0, 0.9839], ["Zn", "2a", 0, 0, 0], ["Zn", "4h", 0, 0.2585, 0.5], ["F", "4i", 0.0974, 0, 0.6749], ["F", "4i", 0.3969, 0, 0.3633], ["F", "8j", 0.0988, 0.223, 0.1886]], "relaxed_in": "r²SCAN", "starting_structure": "a calculated one from the Alexandria database"}, "values": {"host_band_gap_eV": 7.01, "stable_charges": [0, -1], "further_charges_may_be_stable": true, "transition_levels": [{"charges": "0/-1", "above_valence_band_eV": 3.5, "below_conduction_band_eV": 3.51}]}, "ground_state": {"method": "r²SCAN", "program": "our DFT code", "energy_above_hull_meV_per_atom": 57, "magnetic_order": "none"}, "notes_on_the_results": {"notes": ["Charges from +1 to −1 were calculated, in a supercell of 78 atoms whose images lie 10.6 Å apart. There, at one mean-value k-point, away from Γ, VASP relaxed eleven defect structures with PBEsol, and then, with r²SCAN, the best at each charge that the defect held. A relaxation stops, often at its first step in the second functional, once it is predicted to gain under 4 meV more in the first or 8 meV in the second, and that gain is counted. One that runs out of steps may have up to 50 meV left. The size correction (after Kumagai and Oba) uses a static permittivity of 6.9 to 8.3 by axis. Of three sites it is on the one that is lowest at a charge of −1, by 0.07 and 0.12 eV in PBEsol. Its other charges were started only there, and on another site its levels may differ.", "VASP then ran DD-RSH-CAM on three of the defect's structures and on the perfect cell, with the atoms held. Those are the states that were stable in r²SCAN or might become so, and the hybrid hasn't tested any other charge. The valence-band top is the perfect cell's highest level, moved by r²SCAN's step from its k-point to the true top, and the gap of 7.0 eV is DD-RSH-CAM's by our DFT code. DD-RSH-CAM's share of exact exchange falls from 100% at short range to 39% at long range, which is the inverse of the crystal's electronic permittivity, and is half way between at 0.3 Å.", "As the Fermi level rises through the gap, the defect's charge goes from 0 to −1. (0/−1) lies 3.50 eV above the valence-band top and 3.51 eV below the conduction-band bottom. No positive state was found to be stable in the gap (but no starting structure put a second hole into the first one's distortion).", "Counting from the valence-band top, the study from r²SCAN's energies, in HSE06's gap of 3.6 eV, has (0/−1) at 2.05 eV. That puts (0/−1) 1.55 eV below HSE06's conduction-band bottom. That study's energy at a charge of 0 isn't plain r²SCAN's, whose self-interaction tends to spread a carrier. The trapped hole's energy is taken from its orbital, as calculated in the same structure without that carrier.", "At a charge of −1, it has 3 Zn at 2.33 Å and 1 Ag at 2.36 Å, where F had 3 Zn at 2.05 to 2.13 Å and 1 Ag at 2.52 Å, and lies 0.5 Å off the site. At a charge of 0, with one unpaired electron and 79% of the atoms' spin on one Ag and one S, it has 1 Ag at 2.32 Å and 3 Zn at 2.35 to 2.40 Å, where F had 3 Zn at 2.05 to 2.13 Å and 1 Ag at 2.52 Å, and lies 0.5 Å off the site.", "With self-interaction taken out, the study in r²SCAN traps a hole 2.05 eV from the valence-band top, at a charge of 0. Methods can differ by half an eV or more on such a carrier, even on one structure.", "At a charge of +1, r²SCAN's own state would be stable. It is left out, since this method can't put a further hole's energy on the same footing as the trapped first one's, so the defect may well turn positive."]}, "run_times": {"this_property": ["Our DFT code, r²SCAN DFPT permittivity and Born charges with their ground state (13 atoms, 90 k-points, further k-points of its own for the field's response): 21 s on 16 vCPUs (AMD EPYC).", "Our DFT code, RPA@r²SCAN dielectric matrix at one q-point with its ground state (13 atoms, 4 k-points, 752 empty bands, 150 eV screening cutoff): 8 s on 16 vCPUs (AMD EPYC).", "Our DFT code, DD-RSH-CAM single point (13 atoms, 50 k-points): 47 s on 16 vCPUs (Intel Xeon 6975P-C).", "Our DFT code, r²SCAN single point (13 atoms, 50 k-points): 7 s on 4 vCPUs (Intel Xeon).", "Our DFT code, HSE06 single point (13 atoms, 50 k-points): 31 s on 16 vCPUs (AMD EPYC).", "Our DFT code, r²SCAN single point with band energies (13 atoms, 135 k-points, bands at 4 k-points): 11 s on 4 vCPUs (Intel Xeon).", "Our DFT code, r²SCAN DFPT Γ-point phonons, permittivity and Born charges with their ground state (13 atoms, 90 k-points, further k-points of its own for the field's response): 63 s on 16 vCPUs (Intel Xeon).", "pydefect, finite-size charge corrections, 18 runs: 2 to 3 s each on 4 vCPUs, summing to 42 s.", "Its runs, timed or not, include those on the perfect crystal, and the semilocal search for the defect's structures."]}}